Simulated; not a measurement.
{"material": "amorphous SiO₂/largely crystalline HfO₂ with an oxide layer of 50% Ba and 50% Li", "family": "dipole layers between amorphous silica and largely crystalline hafnia", "design": {"dopant": "Li", "codopant": "Ba", "share": 50}, "added_cations_1e14_per_cm2": {"Ba": 3.63, "Li": 3.63}, "method": "Learned potentials made this structure. NEP89 quenched the two films, and PET-MAD relaxed them, and then, with every mass set to 25 u, melted the middle of the stack at 5000 K, held it at 3200 K for 4.5 ps, cooled it to 1400 K in 9 ps and then to 100 K, and relaxed it. r²SCAN at 500 eV (PAW, Γ point, dipole correction) then relaxed it for up to 12 steps, towards 0.12 eV/Å. Atoms tagged 0 stayed where the potentials put them, and those tagged 2 moved as one body. The undoped stacks' and crystalline oxides' values were calculated beforehand in the DFT code, with the same PAW files. A threshold shift is the vacuum step of a blank, which is the same stack with a layer of HfO₂, less this stack's.", "check_against_measurements": "This method missed its check: for six elements, differences between mean shifts were 0.32 V off, where 0.25 was allowed and predicting no change gives 0.44. That supports a large change's direction, and not its size. The other quantities are unchecked. No measured shift was compared for Ba. No measured shift was compared for Li.", "limits": "There is no silicon channel, gate metal or fixed charge, and the layer was put at the interface by hand. The potentials have no explicit long-range electrostatics. PET-MAD's energies favour large dipoles more than r²SCAN's do, so it probably exaggerates differences between layers. The slab's free faces can set its gap. The melt's height is fixed by an assumed volume for each oxide, which the added thickness mostly repeats.", "note": "This is one small glass. Its step scatters from glass to glass by 0.6 to 1.2 V, depending on the layer, so only the mean of many is a prediction. A state's shares are as the DFT code divides it among the atoms, and another division would give other shares.", "zero_of_the_shifts": "The blank only adds HfO₂ to HfO₂, which should shift nothing, yet its vacuum step lies 0.26 ± 0.05 V from that of the stack with no layer, for an unknown cause. So the zero of these shifts is unsure by about that much, and those from the blank were mostly more negative than the measured ones.", "threshold_shift_of_all_cells_V": {"mean": -1.158, "standard_error": 0.077, "cells": 126, "mean_from_the_stack_with_no_layer": -0.893}, "r2SCAN": {"vacuum_step_hafnia_less_silica_eV": 0.003, "slab_gap_eV": 4.352, "highest_filled_state_shares": {"O": 0.93, "Si": 0.0, "Hf": 0.03, "Li": 0.02, "Ba": 0.02}, "lowest_empty_state_shares": {"O": 0.68, "Si": 0.27, "Hf": 0.01, "Li": 0.02, "Ba": 0.02}, "threshold_shift_V": -1.527, "largest_force_left_eV_per_angstrom": 0.094, "dopants": {"Ba": {"effective_coordination_number": 5.98, "oxygen_bond_angstrom": 2.791, "share_of_its_oxygens_on_Si": 0.46, "share_of_its_oxygens_on_Hf": 0.79}, "Li": {"effective_coordination_number": 3.27, "oxygen_bond_angstrom": 1.945, "share_of_its_oxygens_on_Si": 0.64, "share_of_its_oxygens_on_Hf": 0.5}}, "Si_O_Si_bridges": 42, "oxygens_on_one_Si": 12, "O_O_bonds": 0}, "structure_from_the_learned_potentials": {"cell_angstrom": [10.5, 10.5, 28.0], "elements": "O Si Si O O O Si O O O O Si O Si Si O Si Si O O O Si Si O O O O O O O O O Si O O O Si Si O O O Si O O O O Si O Si O Si O O O O Si O O Si Si O O Si Si O O Si O Si O O O Hf O O Hf O O Hf O O O Hf Hf Hf O O Hf O O Hf O O Hf O O O Hf O O O O O O Hf Hf O O O O O O O O O O O Hf Hf O O O O O O Hf Hf O O Hf O O Hf Hf Hf O O O O Hf O Hf Hf Hf Li Ba Ba O Li Li O O O O Li O Ba Ba", "tags": "11011110011110101111101110110111100101000000001100000110011111001001000012212211222112212211122211111112211121121222122111212212221122222111122111111111111111", "positions_angstrom": [[1.861, 2.685, 9.184], [1.69, 8.139, 9.242], [0.545, 3.571, 8.666], [0.308, 2.404, 12.27], [10.322, 3.972, 10.052], [8.394, 3.055, 11.717], [4.277, 3.598, 12.612], [4.433, 6.752, 5.079], [5.133, 9.379, 5.575], [8.245, 9.91, 10.32], [4.834, 5.464, 9.28], [9.775, 6.992, 10.865], [8.731, 10.264, 13.057], [8.955, 9.348, 6.716], [5.357, 9.186, 11.225], [5.259, 4.156, 5.135], [1.138, 10.287, 15.623], [8.148, 9.418, 11.878], [0.392, 7.966, 10.143], [4.554, 2.205, 9.305], [7.19, 5.36, 12.141], [8.358, 6.497, 7.969], [2.649, 10.115, 11.311], [5.766, 3.125, 12.058], [4.374, 4.966, 13.482], [4.256, 7.725, 7.517], [8.878, 6.506, 9.522], [10.474, 6.084, 11.952], [6.817, 6.023, 7.893], [2.505, 10.482, 14.784], [8.672, 7.876, 11.721], [5.415, 0.027, 10.282], [5.718, 1.086, 9.116], [9.848, 2.943, 7.692], [9.446, 10.3, 7.93], [0.083, 0.718, 14.807], [4.066, 5.213, 5.513], [3.16, 2.502, 10.136], [5.896, 3.523, 7.545], [5.955, 1.586, 5.62], [10.474, 4.151, 5.402], [6.244, 3.152, 6.0], [1.408, 8.662, 7.753], [2.59, 8.597, 5.512], [10.284, 9.016, 5.79], [8.441, 7.936, 7.29], [7.029, 3.957, 11.449], [9.767, 1.472, 10.002], [6.064, 0.06, 6.234], [7.864, 3.404, 5.813], [1.165, 8.214, 6.22], [2.559, 4.74, 5.066], [1.379, 4.453, 7.569], [7.317, 1.377, 8.958], [3.387, 3.703, 11.2], [1.242, 4.994, 6.017], [0.971, 6.608, 6.048], [2.542, 6.746, 9.131], [9.842, 2.734, 11.037], [8.712, 0.52, 9.25], [5.452, 7.948, 10.256], [6.961, 4.088, 9.815], [9.262, 3.897, 6.477], [3.867, 6.323, 8.306], [2.579, 9.338, 9.88], [5.434, 0.229, 7.733], [4.122, 8.143, 5.918], [2.881, 1.191, 11.063], [6.134, 4.733, 8.607], [9.126, 5.378, 7.119], [7.634, 10.082, 6.076], [3.843, 5.244, 7.112], [1.691, 1.542, 13.476], [5.532, 7.694, 21.118], [5.53, 10.417, 20.924], [0.022, 2.514, 16.393], [9.031, 7.693, 21.116], [7.283, 5.207, 22.879], [3.847, 7.463, 17.369], [6.125, 3.938, 15.673], [9.034, 10.417, 20.925], [0.28, 2.767, 22.929], [9.031, 3.914, 22.506], [8.87, 5.379, 18.599], [7.48, 2.816, 16.67], [3.78, 5.208, 22.879], [9.029, 2.443, 21.116], [5.511, 5.787, 15.068], [3.78, 8.016, 22.931], [7.281, 2.766, 22.934], [9.006, 0.134, 18.807], [7.314, 1.184, 19.386], [9.19, 6.853, 17.248], [9.032, 9.164, 22.508], [0.282, 8.016, 22.931], [0.282, 10.458, 22.882], [8.771, 2.769, 15.085], [2.159, 4.873, 18.731], [7.084, 6.788, 14.73], [2.04, 6.24, 17.228], [7.225, 6.398, 19.303], [9.008, 1.283, 17.175], [5.11, 8.884, 17.866], [0.28, 5.208, 22.879], [2.032, 3.914, 22.506], [0.506, 7.62, 17.628], [3.813, 6.408, 19.249], [7.574, 9.476, 18.056], [7.281, 10.456, 22.881], [3.757, 0.799, 19.065], [3.563, 2.404, 13.465], [9.033, 5.167, 20.922], [3.935, 3.9, 18.494], [2.032, 10.416, 20.924], [5.532, 5.168, 20.923], [5.532, 2.443, 21.119], [1.33, 3.436, 17.729], [5.532, 3.914, 22.506], [7.281, 6.579, 21.406], [0.01, 9.184, 18.741], [0.309, 1.174, 19.367], [2.358, 8.759, 17.917], [2.032, 2.442, 21.116], [6.555, 9.201, 12.298], [3.781, 2.767, 22.932], [3.781, 1.327, 21.407], [5.537, 5.021, 18.835], [7.282, 8.015, 22.933], [2.03, 5.167, 20.923], [2.031, 9.163, 22.507], [5.478, 6.14, 17.171], [7.166, 3.953, 18.408], [0.28, 6.578, 21.405], [5.532, 9.164, 22.508], [0.28, 1.328, 21.406], [2.031, 7.694, 21.115], [3.781, 10.458, 22.882], [1.348, 0.714, 16.976], [1.345, 2.912, 14.925], [1.877, 10.477, 18.836], [9.304, 4.036, 17.169], [7.28, 1.328, 21.408], [3.781, 6.579, 21.405], [5.756, 0.136, 18.56], [4.93, 8.979, 8.779], [3.7, 2.431, 16.285], [2.27, 7.749, 13.629], [4.017, 7.22, 15.362], [9.155, 1.449, 13.714], [6.768, 7.816, 18.167], [3.935, 9.357, 12.038], [0.294, 6.124, 19.205], [0.574, 8.758, 15.803], [6.032, 1.333, 16.978], [6.823, 6.891, 11.181], [1.47, 10.069, 12.366], [9.018, 5.135, 13.925], [8.036, 9.083, 15.372]]}, "structure_after_r2SCAN": {"cell_angstrom": [10.5, 10.5, 28.0], "elements": "O Si Si O O O Si O O O O Si O Si Si O Si Si O O O Si Si O O O O O O O O O Si O O O Si Si O O O Si O O O O Si O Si O Si O O O O Si O O Si Si O O Si Si O O Si O Si O O O Hf O O Hf O O Hf O O O Hf Hf Hf O O Hf O O Hf O O Hf O O O Hf O O O O O O Hf Hf O O O O O O O O O O O Hf Hf O O O O O O Hf Hf O O Hf O O Hf Hf Hf O O O O Hf O Hf Hf Hf Li Ba Ba O Li Li O O O O Li O Ba Ba", "tags": "11011110011110101111101110110111100101000000001100000110011111001001000012212211222112212211122211111112211121121222122111212212221122222111122111111111111111", "positions_angstrom": [[1.831, 2.63, 9.15], [1.713, 8.143, 9.234], [0.545, 3.571, 8.666], [0.338, 2.382, 12.182], [10.328, 3.991, 10.038], [8.397, 3.014, 11.664], [4.297, 3.619, 12.487], [4.433, 6.752, 5.079], [5.133, 9.379, 5.575], [8.23, 9.882, 10.249], [4.826, 5.453, 9.275], [9.803, 7.0, 10.842], [8.747, 10.351, 12.934], [8.955, 9.348, 6.716], [5.382, 9.18, 11.231], [5.259, 4.156, 5.135], [1.285, 10.208, 15.348], [8.188, 9.428, 11.816], [0.421, 7.989, 10.138], [4.524, 2.161, 9.27], [7.235, 5.326, 12.195], [8.358, 6.497, 7.969], [2.671, 10.058, 11.294], [5.767, 3.132, 11.928], [4.358, 5.033, 13.262], [4.256, 7.725, 7.517], [8.933, 6.505, 9.496], [10.528, 6.105, 11.927], [6.817, 6.023, 7.893], [2.668, 10.552, 14.579], [8.701, 7.882, 11.689], [5.447, 0.007, 10.269], [5.722, 1.079, 9.113], [9.848, 2.943, 7.692], [9.446, 10.3, 7.93], [0.214, 0.665, 14.585], [4.066, 5.213, 5.513], [3.132, 2.459, 10.097], [5.896, 3.523, 7.545], [5.955, 1.586, 5.62], [10.474, 4.151, 5.402], [6.244, 3.152, 6.0], [1.408, 8.662, 7.753], [2.59, 8.597, 5.512], [10.284, 9.016, 5.79], [8.441, 7.936, 7.29], [7.073, 3.959, 11.43], [9.769, 1.472, 9.959], [6.064, 0.06, 6.234], [7.864, 3.404, 5.813], [1.165, 8.214, 6.22], [2.559, 4.74, 5.066], [1.379, 4.453, 7.569], [7.316, 1.387, 8.934], [3.342, 3.694, 11.114], [1.242, 4.994, 6.017], [0.971, 6.608, 6.048], [2.538, 6.732, 9.128], [9.844, 2.731, 10.997], [8.706, 0.526, 9.228], [5.479, 7.915, 10.293], [7.006, 4.128, 9.796], [9.262, 3.897, 6.477], [3.867, 6.323, 8.306], [2.664, 9.306, 9.842], [5.434, 0.229, 7.733], [4.122, 8.143, 5.918], [2.876, 1.158, 11.063], [6.134, 4.733, 8.607], [9.126, 5.378, 7.119], [7.634, 10.082, 6.076], [3.843, 5.244, 7.112], [1.783, 1.548, 13.331], [5.61, 7.641, 20.842], [5.609, 10.364, 20.649], [0.125, 2.402, 16.215], [9.11, 7.64, 20.841], [7.362, 5.154, 22.603], [3.908, 7.428, 17.088], [6.324, 3.966, 15.395], [9.112, 10.364, 20.649], [0.359, 2.713, 22.653], [9.11, 3.861, 22.23], [8.958, 5.31, 18.361], [7.578, 2.758, 16.447], [3.859, 5.155, 22.604], [9.108, 2.39, 20.841], [5.599, 5.804, 14.832], [3.859, 7.963, 22.656], [7.359, 2.713, 22.659], [9.074, 0.049, 18.542], [7.392, 1.147, 19.096], [9.322, 6.67, 16.906], [9.111, 9.11, 22.232], [0.36, 7.962, 22.655], [0.36, 10.405, 22.606], [8.903, 2.77, 14.892], [2.243, 4.83, 18.467], [7.09, 6.935, 14.538], [2.115, 6.162, 16.931], [7.315, 6.353, 19.02], [9.05, 1.135, 16.862], [5.188, 8.89, 17.422], [0.359, 5.155, 22.604], [2.11, 3.86, 22.23], [0.585, 7.544, 17.327], [3.898, 6.379, 18.972], [7.605, 9.381, 17.882], [7.36, 10.403, 22.606], [3.835, 0.736, 18.781], [3.654, 2.431, 13.37], [9.111, 5.114, 20.646], [4.023, 3.875, 18.223], [2.11, 10.363, 20.649], [5.61, 5.115, 20.648], [5.61, 2.39, 20.843], [1.443, 3.35, 17.525], [5.61, 3.861, 22.23], [7.359, 6.526, 21.13], [0.059, 9.108, 18.425], [0.367, 1.109, 19.079], [2.437, 8.652, 17.757], [2.11, 2.389, 20.841], [6.599, 9.195, 12.284], [3.86, 2.714, 22.656], [3.859, 1.274, 21.132], [5.614, 4.996, 18.574], [7.36, 7.962, 22.658], [2.109, 5.114, 20.647], [2.11, 9.11, 22.231], [5.552, 6.12, 16.906], [7.213, 3.906, 18.145], [0.359, 6.525, 21.129], [5.611, 9.111, 22.232], [0.358, 1.274, 21.131], [2.109, 7.641, 20.839], [3.86, 10.404, 22.607], [1.439, 0.613, 16.732], [1.414, 2.91, 14.754], [1.947, 10.396, 18.583], [9.4, 3.87, 17.047], [7.359, 1.275, 21.132], [3.859, 6.526, 21.13], [5.83, 0.067, 18.318], [4.976, 8.954, 8.801], [3.77, 2.333, 16.117], [2.278, 7.363, 13.312], [4.059, 7.179, 15.091], [9.304, 1.504, 13.53], [6.814, 7.716, 17.816], [3.97, 9.352, 12.034], [0.379, 6.089, 18.94], [0.825, 8.649, 15.502], [6.149, 1.218, 16.676], [6.824, 6.937, 11.433], [1.45, 9.959, 12.271], [9.08, 5.265, 14.069], [7.561, 9.434, 15.174]]}, "run_times": ["melt and quench of 2 cells with the learned potential PET-MAD, 64 runs (158 atoms): 1,966 to 4,964 s each on 4 vCPUs (AMD EPYC, Intel Xeon).", "r²SCAN relaxation, 126 runs (158 atoms): 101 to 1,729 s each on 16 vCPUs (AMD EPYC, Intel Xeon).", "HSE06 single point, 4 runs (158 atoms): 410 to 620 s each on 16 vCPUs (AMD EPYC)."]}